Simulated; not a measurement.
{"subject": "Diffusion of Al in place of Co, with one Co vacancy, along the coincidence interface of Si-terminated CoSi2(111) with Ta-terminated WC-type TaN(0001)", "series": ["Vacancies, alone or with a guest, diffusing along the coincidence interface of Si-terminated CoSi2(111) with Ta-terminated WC-type TaN(0001), in which the moving element changes", "Diffusion of Al in place of Co, with one Co vacancy, along interfaces of CoSi2 (fluorite), in which the liner or cap changes"], "method": "Plane-wave PAW r²SCAN, at a cutoff of 510 eV, with no spin–orbit coupling, zero-point energy, tunnelling or entropy. The periodic cell has 189 sites and one defect, 9.9 Å from its images. Its size is fixed, as are the atoms at its second interface, 15.5 Å away through the CoSi2 and 11.0 Å on the other side. The perfect crystal's cell has 96 sites, and meshes that are about as dense. A learned potential proposed the defect's forms and the hops between them, some of several atoms at once, from 4.5 Å into the CoSi2, where heights are negative, to 1.0 Å beyond the interface. The guest wasn't tried on the sites of the TaN or inside that, where it may lie lower. An optimiser of ours then relaxed on r²SCAN's forces the forms that might be lowest, and the forms and saddles of the lowest routes, aiming at 0.03 eV/Å, on 4 k-points and with a Gaussian smearing of 0.25 eV. Those runs had no spin. It passed by those of the host's hops that the potential, corrected by the case's DFT results, put about 0.3 eV or more under their route's top. For some lesser hop it found only a path that stays under the route's top, and no saddle. Hops in which atoms pass from site to site in a ring round the cell, or that take an antisite about half its width from the rest of the defect, were left out. Each relaxed hop was traced from end to end, in steps that move no atom by more than about 1 Å, so a short one may have no points but its ends and its top. No frequencies were calculated. Each energy is a single point on 24 k-points, with a search for lower electronic states, extrapolated from a smearing of 0.15 eV. There the program solves a few k-points and interpolates to the rest, and the search's trials take a coarser mesh. The other methods are such single points on r²SCAN's deciding structures, on 24 k-points, scaled to their own volume of CoSi2: PBEsol (480 eV, lengths × 0.9993) and RPBE (480 eV, lengths × 1.0144). Lengths, charges and moments are r²SCAN's. A route is a chain of hops that carries Al on without end, at least partly along the named direction, and its migration barrier is its highest point over that defect's lowest form. A guest and its vacancy or extra atom travel together, within about half the cell's width, so routes on which they part are left out. Of the host's atoms only Co was sent from site to site, so forms and routes with antisites weren't sought, though any that turned up count. They could raise or lower the barrier. Each migration barrier counts from the lowest state in its own cell, so where the interface binds the mover it can have a higher one than the crystal and still carry more.", "known_errors": "In random cases without a gap, a second search, twice as hard and on another potential, changed the easiest direction's value by 0.03 eV on average (2% of the mean value), and by over 0.1 eV in 4 of 32, and the other direction's by 0.02 eV on average (1% of the mean value), and by over 0.1 eV in 3 of 32. In tests, mostly of metals' grain boundaries, a new search in a cell of about twice the area changed the easiest direction's value by 0.15 eV on average (8% of the mean value), and by over 0.1 eV in 7 of 12, and the other direction's by 0.13 eV on average (6% of the mean value), and by over 0.1 eV in 3 of 11. One ordered boundary or interface at 0 K isn't a real one, which is more disordered and has many routes. ", "lab_check": "This sort missed its lab check, of activation energies along wires' interfaces. Differences between liners or caps were off by 0.39 eV, or 128% of their measured size. Real liners and caps are often amorphous, and ours are crystals.", "clean_interface": {"method": "r²SCAN", "surface_cells_of_wire_and_partner": [7, 12], "angle_between_their_shortest_lattice_vectors_deg": 10.9, "wire_strain_percent": 0, "partner_principal_strains_percent": [-2.2, -2.2], "wire_thickness_A": 15.5, "partner_thickness_A": 11.0, "wire_atoms_in_a_full_layer": 21, "wire_atoms_added_at_the_interface": 0, "wires_outer_layers": [{"atoms": 21, "spacing_from_the_partners_first_layer_A": 2.78}], "pairs_across_the_interface": {"Co-N": {"shortest_A": 3.96}, "Co-Ta": {"shortest_A": 2.75, "within_3.55_A": {"pairs_per_nm2": 21.0, "mean_A": 3.06}}, "Si-N": {"shortest_A": 3.57}, "Si-Ta": {"shortest_A": 2.42, "within_3.37_A": {"pairs_per_nm2": 25.7, "mean_A": 2.79}}}, "a_layer_of_the_wire": "It has 3 planes, over which its values are means. The outermost plane is 2.15 Å from the partner's first layer.", "work_of_separation_J_m2": 3.88, "work_of_parting_one_layer_within_the_wire_J_m2": 2.96, "found_by": "learned potentials' searches over translations and the number of the wire's formula units, with the lowest forms relaxed in r²SCAN. The orientation and termination were chosen, and the interface was kept sharp."}, "doubts": ["Some of these results are doubtful; see the notes after them."], "in_the_perfect_crystal": [{"defect": "Al in place of Co, with one Co vacancy", "searched": {"PET-MAD": {"starts": 108, "forms": 57, "paths": 178}, "r²SCAN": {"forms": 3, "paths": 3}}, "forms": [{"form": "A", "Al": {"neighbours_A": {"Co": [2.35, 2.35], "Si": [2.49, 2.57, 2.57, 2.61, 2.72, 2.89, 2.89]}, "next_atom_beyond_those_A": 3.47, "Voronoi_volume_A3": 15.7, "from_the_nearest_Co_site_A": 2.07, "Bader_charge_e": 2.04}, "antisites": ["Al on Si, 2.3 Å from the empty site", "Si on Co, 3.8 Å from the empty site"], "element_of_the_empty_site": "Co", "emptiest_Co_site_before_it_was_emptied": {"neighbours_A": {"Si": [2.3, 2.3, 2.3, 2.3, 2.3, 2.3, 2.3, 2.3]}, "next_atom_beyond_those_A": 3.76, "Voronoi_volume_A3": 10.6}, "nearest_atom_to_that_site_now_A": 0.03, "Al_to_that_A": 2.47, "host_atoms_well_off_their_sites": 1, "over_the_lowest_form_eV": {"r²SCAN": 0.0}}, {"form": "B", "Al": {"neighbours_A": {"Si": [2.47, 2.47, 2.47, 2.48, 2.49, 2.49, 2.5, 2.5]}, "next_atom_beyond_those_A": 3.68, "Voronoi_volume_A3": 13.3, "from_the_nearest_Co_site_A": 0.04, "Bader_charge_e": 1.9}, "emptiest_Co_site_before_it_was_emptied": {"neighbours_A": {"Si": [2.3, 2.3, 2.3, 2.3, 2.3, 2.3, 2.3, 2.3]}, "next_atom_beyond_those_A": 3.76, "Voronoi_volume_A3": 10.6}, "nearest_atom_to_that_site_now_A": 2.03, "Al_to_that_A": 3.72, "over_the_lowest_form_eV": {"r²SCAN": 0.59}}, {"form": "C", "Al": {"neighbours_A": {"Co": [2.43, 2.45, 2.49], "Si": [2.44, 2.53, 2.53]}, "next_atom_beyond_those_A": 2.87, "Voronoi_volume_A3": 15.5, "from_the_nearest_Co_site_A": 1.88, "Bader_charge_e": 2.03}, "antisites": ["Al on Si, 2.3 Å from the empty site", "Co on Si, 2.3 Å from the empty site", "Si on Co, 3.8 Å from the empty site", "Si on Co, 3.8 Å from the empty site"], "element_of_the_empty_site": "Co", "emptiest_Co_site_before_it_was_emptied": {"neighbours_A": {"Si": [2.3, 2.3, 2.3, 2.3, 2.3, 2.3, 2.3, 2.3]}, "next_atom_beyond_those_A": 3.76, "Voronoi_volume_A3": 10.6}, "nearest_atom_to_that_site_now_A": 0.08, "Al_to_that_A": 2.5, "host_atoms_well_off_their_sites": 3, "over_the_lowest_form_eV": {"r²SCAN": 1.81}}], "main_hops": [{"hop": 1, "between_forms": ["B", "C"], "atoms_that_move_A": [["Co", 2.24], ["Si", 2.23], ["Si", 2.0], ["Al", 1.88]], "Al_at_the_top": {"neighbours_A": {"Co": [2.36], "Si": [2.41, 2.42, 2.43, 2.53, 2.55, 2.57, 2.66]}, "next_atom_beyond_those_A": 3.32, "Voronoi_volume_A3": 13.6, "Bader_charge_e": 1.92, "moment_muB": -0.0}, "top_over_its_two_ends_eV": {"r²SCAN": [2.11, 0.88]}, "top_over_the_lowest_form_eV": {"r²SCAN": 2.7}}], "lowest_route_in_any_direction": {"hops_in_a_repeat": 8, "repeat_A": 3.76, "highest_hop": 1, "migration_barrier_eV": {"r²SCAN": 2.7, "PBEsol": 2.59, "RPBE": 2.35}}}], "at_the_interface": [{"defect": "Al in place of Co, with one Co vacancy", "searched": {"PET-MAD": {"starts": 482, "forms": 278, "paths": 293}, "r²SCAN": {"forms": 42, "paths": 8, "further_tops_looked_at": 8}}, "forms": [{"form": "A", "Al": {"height_A": -1.1, "neighbours_A": {"Si": [2.43, 2.59, 2.59, 2.6, 2.61, 2.96, 3.12], "Ta": [2.7, 2.75, 3.01], "Co": [3.03]}, "next_atom_beyond_those_A": 3.63, "Voronoi_volume_A3": 15.4, "from_the_nearest_Co_site_A": 0.63}, "emptiest_Co_site_before_it_was_emptied": {"height_A": -1.8, "neighbours_A": {"Si": [2.15, 2.22, 2.26, 2.27, 2.32, 2.33, 2.34]}, "next_atom_beyond_those_A": 3.0, "Voronoi_volume_A3": 11.2}, "nearest_atom_to_that_site_now_A": 1.32, "Al_to_that_A": 3.64, "over_the_lowest_form_eV": {"r²SCAN": 0.0}}, {"form": "B", "Al": {"height_A": -1.11, "neighbours_A": {"Si": [2.43, 2.56, 2.6, 2.63, 2.64, 2.96, 3.16], "Ta": [2.7, 2.73, 3.09], "Co": [2.99]}, "next_atom_beyond_those_A": 3.54, "Voronoi_volume_A3": 15.4, "from_the_nearest_Co_site_A": 0.53, "Bader_charge_e": 1.6}, "emptiest_Co_site_before_it_was_emptied": {"height_A": -1.35, "neighbours_A": {"Si": [2.24, 2.26, 2.34, 2.35, 2.43, 2.52, 2.56], "Ta": [2.79]}, "next_atom_beyond_those_A": 2.99, "Voronoi_volume_A3": 12.5}, "nearest_atom_to_that_site_now_A": 0.83, "Al_to_that_A": 3.36, "host_atoms_well_off_their_sites": 1, "over_the_lowest_form_eV": {"r²SCAN": 0.04}}, {"form": "C", "Al": {"height_A": -1.11, "neighbours_A": {"Si": [2.47, 2.53, 2.56, 2.65, 2.66, 2.96, 3.11], "Ta": [2.73, 2.74, 2.98], "Co": [3.16]}, "next_atom_beyond_those_A": 3.69, "Voronoi_volume_A3": 15.6, "from_the_nearest_Co_site_A": 0.65}, "emptiest_Co_site_before_it_was_emptied": {"height_A": -1.46, "neighbours_A": {"Si": [2.27, 2.28, 2.33, 2.33, 2.37, 2.46, 2.47], "Ta": [2.82]}, "next_atom_beyond_those_A": 3.24, "Voronoi_volume_A3": 12.4}, "nearest_atom_to_that_site_now_A": 0.74, "Al_to_that_A": 3.1, "host_atoms_well_off_their_sites": 1, "over_the_lowest_form_eV": {"r²SCAN": 0.06}}, {"form": "D", "Al": {"height_A": -1.19, "neighbours_A": {"Si": [2.49, 2.5, 2.53, 2.54, 2.57, 2.9, 3.0], "Ta": [2.72, 2.78, 3.11]}, "next_atom_beyond_those_A": 3.32, "Voronoi_volume_A3": 15.0, "from_the_nearest_Co_site_A": 0.62, "Bader_charge_e": 1.58}, "emptiest_Co_site_before_it_was_emptied": {"height_A": -1.46, "neighbours_A": {"Si": [2.27, 2.28, 2.33, 2.33, 2.37, 2.46, 2.47], "Ta": [2.82]}, "next_atom_beyond_those_A": 3.24, "Voronoi_volume_A3": 12.4}, "nearest_atom_to_that_site_now_A": 0.88, "Al_to_that_A": 4.51, "host_atoms_well_off_their_sites": 1, "over_the_lowest_form_eV": {"r²SCAN": 1.4}}, {"form": "E", "Al": {"height_A": -1.19, "neighbours_A": {"Si": [2.41, 2.54, 2.6, 2.78, 2.79], "Co": [2.47], "Ta": [2.68, 2.77]}, "next_atom_beyond_those_A": 3.2, "Voronoi_volume_A3": 15.6, "from_the_nearest_Co_site_A": 2.05, "Bader_charge_e": 1.48}, "antisites": ["Al on Si, 4.1 Å from the empty site", "Si on Co, 4.1 Å from the empty site"], "atoms_between_sites": ["Si", "Si"], "element_of_the_empty_site": "Si", "emptiest_Co_site_before_it_was_emptied": {"height_A": -1.5, "neighbours_A": {"Si": [2.17, 2.21, 2.28, 2.3, 2.35, 2.45, 2.48], "Ta": [2.75]}, "next_atom_beyond_those_A": 3.22, "Voronoi_volume_A3": 11.5}, "nearest_atom_to_that_site_now_A": 0.63, "Al_to_that_A": 2.09, "host_atoms_well_off_their_sites": 2, "over_the_lowest_form_eV": {"r²SCAN": 1.42}}, {"form": "F", "Al": {"height_A": -2.36, "neighbours_A": {"Co": [2.33, 2.43], "Si": [2.47, 2.61, 2.67, 2.67, 2.82, 2.85, 2.86]}, "next_atom_beyond_those_A": 3.59, "Voronoi_volume_A3": 15.8, "from_the_nearest_Co_site_A": 2.13, "Bader_charge_e": 1.99}, "antisites": ["Al on Si, 2.3 Å from the empty site"], "atoms_between_sites": ["Co", "Co", "Co", "Co", "Co", "Si", "Si", "Si", "Si", "Si", "Si", "Si", "Si", "Si", "Si", "Si", "Si", "Si"], "element_of_the_empty_site": "Co", "emptiest_Co_site_before_it_was_emptied": {"height_A": -1.5, "neighbours_A": {"Si": [2.17, 2.21, 2.28, 2.3, 2.35, 2.45, 2.48], "Ta": [2.75]}, "next_atom_beyond_those_A": 3.22, "Voronoi_volume_A3": 11.5}, "nearest_atom_to_that_site_now_A": 1.29, "Al_to_that_A": 2.75, "host_atoms_well_off_their_sites": 4, "over_the_lowest_form_eV": {"r²SCAN": 1.56}}, {"form": "G", "Al": {"height_A": -2.44, "neighbours_A": {"Si": [2.36, 2.5, 2.53, 2.56, 2.78], "Co": [2.4, 2.7]}, "next_atom_beyond_those_A": 3.33, "Voronoi_volume_A3": 16.4, "from_the_nearest_Co_site_A": 2.14}, "emptiest_Co_site_before_it_was_emptied": {"height_A": -1.94, "neighbours_A": {"Si": [2.2, 2.21, 2.22, 2.23, 2.24, 2.25, 2.28]}, "next_atom_beyond_those_A": 2.94, "Voronoi_volume_A3": 10.5}, "nearest_atom_to_that_site_now_A": 1.37, "Al_to_that_A": 4.87, "host_atoms_well_off_their_sites": 8, "over_the_lowest_form_eV": {"r²SCAN": 2.53}}], "main_hops": [{"hop": 1, "between_forms": ["D", "E"], "atoms_that_move_A": [["Al", 2.59], ["Si", 2.49]], "Al_at_the_top": {"height_A": -1.19, "neighbours_A": {"Co": [2.35], "Si": [2.37, 2.5, 2.63, 2.86], "Ta": [2.73, 2.8]}, "next_atom_beyond_those_A": 3.08, "Voronoi_volume_A3": 16.1}, "top_over_its_two_ends_eV": {"r²SCAN": [1.98, 1.96]}, "top_over_the_lowest_form_eV": {"r²SCAN": 3.38}}, {"hop": 2, "between_forms": ["F", "G"], "atoms_that_move_A": [["Co", 2.83], ["Si", 1.4], ["Si", 1.27], ["Al", 0.93]], "Al_at_the_top": {"height_A": -2.41, "neighbours_A": {"Co": [2.32, 2.41], "Si": [2.45, 2.57, 2.6, 2.67, 2.83, 2.85, 2.92]}, "next_atom_beyond_those_A": 3.62, "Voronoi_volume_A3": 15.6, "Bader_charge_e": 2.0, "moment_muB": -0.0}, "top_over_its_two_ends_eV": {"r²SCAN": [2.33, 1.37]}, "top_over_the_lowest_form_eV": {"r²SCAN": 3.89}}], "lowest_route_along_[-101]": {"hops_in_a_repeat": 23, "repeat_A": {"[-101]": 1.88, "[1-21]": 9.76}, "highest_hop": 2, "migration_barrier_eV": {"r²SCAN": 3.89, "PBEsol": 3.58, "RPBE": 3.3}}, "lowest_route_along_[1-21]": {"hops_in_a_repeat": 23, "repeat_A": {"[-101]": 1.88, "[1-21]": 9.76}, "highest_hop": 2, "migration_barrier_eV": {"r²SCAN": 3.89, "PBEsol": 3.58, "RPBE": 3.3}}}], "result": {"in the perfect crystal": {"migration_barrier_eV": {"r²SCAN": 2.7, "PBEsol": 2.59, "RPBE": 2.35}}, "along [-101]": {"migration_barrier_eV": {"r²SCAN": 3.89, "PBEsol": 3.58, "RPBE": 3.3}}, "along [1-21]": {"migration_barrier_eV": {"r²SCAN": 3.89, "PBEsol": 3.58, "RPBE": 3.3}}, "segregation_energy_eV_negative_if_bound": {"r²SCAN": -1.63, "PBEsol": -1.76, "RPBE": -1.58}, "easiest_top_over_the_lowest_state_in_the_perfect_crystal_eV": {"r²SCAN": 2.27, "PBEsol": 1.82, "RPBE": 1.72}, "easiest_direction_less_the_perfect_crystal_eV": {"r²SCAN": 1.19, "PBEsol": 0.98, "RPBE": 0.95}, "agreement": "The methods agree on the sign. In r²SCAN, PBEsol and RPBE the migration barrier is higher along the interface. They span 0.24 eV, or 20% of the largest.", "with_the_segregation_energy_counted": {"about": "That difference plus the segregation energy is the change in the activation energy of the flux that this defect carries, while it's dilute and in equilibrium with the perfect crystal. A strongly bound one soon fills its sites, and then gains less. Another defect may carry more.", "easiest_direction_less_the_perfect_crystal_eV": {"r²SCAN": -0.43, "PBEsol": -0.77, "RPBE": -0.62}, "agreement": "The methods agree on the sign. In r²SCAN, PBEsol and RPBE that flux has a lower activation energy along the interface. They span 0.34 eV, or 44% of the largest."}, "log10_rates": {"about": "The common logarithm of (kT/h) exp(−E/kT), per second, with that migration barrier as E. The prefactor is assumed, and entropies and correlation are left out, so it may be off by a few powers of ten. It's for a defect that is already there.", "at_100_C": {"easiest direction": {"r²SCAN": -39.6, "PBEsol": -35.5, "RPBE": -31.7, "spread": 7.9}, "perfect crystal": {"r²SCAN": -23.6, "PBEsol": -22.1, "RPBE": -18.8, "spread": 4.8}}, "at_400_C": {"easiest direction": {"r²SCAN": -16.0, "PBEsol": -13.7, "RPBE": -11.6, "spread": 4.4}, "perfect crystal": {"r²SCAN": -7.1, "PBEsol": -6.2, "RPBE": -4.4, "spread": 2.7}}}}, "structures": {"of": "Al in place of Co, with one Co vacancy, at the interface, relaxed in r²SCAN", "cell_A": [[9.3964, 3.255, 0.0], [-7.5171, 6.51, 0.0], [-0.1639, 0.9145, 26.5371]], "interface_at_z_A": 13.27, "symbols": "Si Si Si Si Si Si Si Si Si Si Si Si Si Si N N N N N N N N N N N N Ta Ta Ta Ta Ta Ta Ta Ta Ta Ta Ta Ta Co Co Co Co Co Co Co Si Si Si Si Si Si Si Si Si Si Si Si Si Si Si Si Si Si Si Si Si Si Si Si Si Si Si Si Si Si Si Si Si Si Si Si Si Si Si Si Si Si Si Si Si Si Si Si Si Si Si Si Si Si Si Si Ta Ta Ta Ta Ta Ta Ta Ta Ta Ta Ta Ta N N N N N N N N N N N N Ta Ta Ta Ta Ta Ta Ta Ta Ta Ta Ta Ta N N N N N N N N N N N N Ta Ta Ta Ta Ta Ta Ta Ta Ta Ta Ta Ta Co Co Co Co Co Co Co Co Co Co Co Co Co Co Co Co Co Co Co Co Co Co Co Co Co Co Al", "lowest_form_A": [[1.67, 10.32, 25.23], [-2.22, 3.85, 25.54], [-4.14, 7.26, 25.21], [1.7, 3.81, 25.21], [-0.37, 7.23, 25.24], [5.19, 3.73, 25.2], [3.33, 7.01, 25.23], [7.32, 3.99, 0.1], [-3.95, 4.06, 0.1], [1.69, 0.74, 0.13], [-0.13, 4.01, 0.1], [-2.02, 7.27, 0.14], [3.58, 4.04, 0.13], [1.71, 7.27, 0.1], [3.73, 4.38, 21.62], [-0.01, 7.63, 21.68], [0.94, 4.9, 21.61], [1.87, 2.2, 21.62], [-2.83, 8.19, 21.63], [-1.88, 5.46, 21.58], [-0.97, 2.74, 21.58], [-4.71, 6.03, 21.6], [5.61, 6.57, 21.57], [6.53, 3.84, 21.6], [1.85, 9.8, 21.67], [2.8, 7.1, 21.67], [5.26, 4.99, 23.02], [1.55, 8.18, 23.33], [2.44, 5.46, 23.11], [3.42, 2.76, 23.17], [-1.25, 8.77, 23.11], [-0.32, 5.97, 23.08], [0.57, 3.22, 23.02], [-3.07, 6.56, 23.03], [-2.21, 3.84, 23.08], [8.09, 4.4, 23.07], [-5.94, 7.06, 23.11], [4.4, 7.66, 23.07], [-0.28, 9.35, 25.7], [5.3, 6.03, 25.63], [-5.94, 5.94, 25.7], [-0.35, 2.76, 25.63], [-2.2, 6.02, 25.65], [3.42, 2.76, 26.13], [1.46, 6.03, 25.7], [-5.82, 5.08, 1.58], [-0.19, 1.82, 1.57], [-2.05, 5.09, 1.58], [3.57, 1.82, 1.79], [1.69, 5.09, 1.59], [-0.17, 8.35, 1.58], [5.45, 5.1, 1.57], [1.66, 9.41, 3.15], [-2.07, 2.91, 3.13], [-3.94, 6.16, 3.14], [1.68, 2.91, 3.16], [-0.16, 6.14, 3.15], [5.46, 2.92, 3.15], [3.58, 6.19, 3.14], [-3.96, 3.98, 4.65], [-5.85, 7.24, 4.68], [-0.2, 3.97, 4.66], [-2.08, 7.23, 4.68], [3.56, 3.97, 4.68], [1.68, 7.23, 4.66], [7.32, 3.98, 4.65], [3.55, 8.31, 6.16], [-0.21, 1.81, 6.2], [-2.09, 5.06, 6.18], [3.56, 1.8, 6.2], [1.68, 5.06, 6.22], [-0.2, 8.3, 6.22], [5.43, 5.05, 6.21], [-2.13, 2.86, 7.71], [-3.97, 6.13, 7.69], [1.67, 2.88, 7.74], [-0.23, 6.1, 7.71], [5.45, 2.88, 7.72], [3.56, 6.09, 7.7], [1.66, 9.4, 7.71], [-3.98, 3.92, 9.27], [-5.86, 7.2, 9.11], [-0.24, 3.97, 9.3], [-2.09, 7.17, 9.25], [3.53, 3.96, 9.31], [1.7, 7.21, 9.15], [7.28, 3.95, 9.3], [-0.25, 1.81, 10.77], [-2.15, 4.88, 10.68], [3.48, 1.84, 10.75], [1.61, 4.98, 10.79], [-0.21, 8.3, 10.74], [5.38, 5.01, 10.82], [3.56, 8.25, 10.69], [-2.04, 2.69, 12.21], [-4.24, 6.08, 12.32], [1.63, 2.74, 12.25], [0.85, 6.76, 12.23], [5.21, 2.81, 12.16], [3.46, 6.29, 12.16], [1.72, 9.45, 12.28], [5.33, 4.95, 14.13], [1.58, 8.14, 14.42], [2.48, 5.45, 14.36], [3.43, 2.8, 14.33], [-1.23, 8.74, 14.38], [-0.33, 6.0, 14.4], [0.56, 3.33, 14.43], [-3.13, 6.61, 14.48], [-2.19, 3.92, 14.37], [8.12, 4.38, 14.34], [-5.96, 7.12, 14.26], [4.4, 7.65, 14.35], [3.76, 4.39, 15.77], [-0.0, 7.64, 15.87], [0.93, 4.93, 15.87], [1.87, 2.23, 15.81], [-2.82, 8.23, 15.85], [-1.89, 5.49, 15.88], [-0.98, 2.76, 15.84], [-4.72, 6.02, 15.83], [5.62, 6.56, 15.78], [6.57, 3.86, 15.79], [1.87, 9.82, 15.81], [2.83, 7.08, 15.84], [5.31, 4.94, 17.22], [1.56, 8.19, 17.3], [2.5, 5.47, 17.28], [3.44, 2.77, 17.26], [-1.26, 8.74, 17.28], [-0.32, 6.02, 17.3], [0.61, 3.3, 17.28], [-3.15, 6.57, 17.3], [-2.21, 3.85, 17.27], [8.13, 4.39, 17.26], [-5.97, 7.1, 17.26], [4.37, 7.64, 17.27], [3.74, 4.39, 18.71], [-0.01, 7.65, 18.75], [0.93, 4.93, 18.73], [1.87, 2.21, 18.72], [-2.83, 8.2, 18.73], [-1.89, 5.47, 18.73], [-0.96, 2.75, 18.72], [-4.72, 6.02, 18.72], [5.62, 6.56, 18.7], [6.56, 3.85, 18.71], [1.86, 9.81, 18.73], [2.8, 7.1, 18.74], [5.3, 4.93, 20.15], [1.55, 8.18, 20.24], [2.49, 5.47, 20.19], [3.43, 2.76, 20.19], [-1.27, 8.72, 20.19], [-0.32, 6.01, 20.19], [0.61, 3.3, 20.17], [-3.15, 6.56, 20.17], [-2.21, 3.84, 20.16], [8.12, 4.38, 20.17], [-5.97, 7.1, 20.19], [4.36, 7.65, 20.18], [1.7, 7.25, 2.34], [7.33, 4.01, 2.34], [-3.94, 4.0, 2.34], [1.66, 0.72, 2.38], [-0.18, 3.99, 2.34], [-2.03, 7.24, 2.38], [3.57, 4.03, 2.38], [3.55, 6.14, 5.43], [1.66, 9.4, 5.44], [-2.09, 2.89, 5.42], [-3.97, 6.15, 5.42], [1.68, 2.89, 5.46], [-0.19, 6.14, 5.44], [5.45, 2.88, 5.44], [5.41, 5.02, 8.55], [3.56, 8.26, 8.46], [-0.26, 1.81, 8.53], [-2.12, 5.02, 8.48], [3.6, 1.8, 8.53], [1.66, 5.05, 8.56], [-0.2, 8.27, 8.55], [7.2, 3.81, 11.75], [-3.92, 3.88, 11.79], [-5.9, 7.17, 11.34], [-0.3, 4.13, 11.81], [3.45, 4.07, 11.8], [-1.74, 6.77, 12.16]], "top_of_the_easiest_route_A": [[1.67, 10.32, 25.23], [-2.22, 3.85, 25.54], [-4.14, 7.26, 25.21], [1.7, 3.81, 25.21], [-0.37, 7.23, 25.24], [5.19, 3.73, 25.2], [3.33, 7.01, 25.23], [7.32, 3.99, 0.1], [-3.95, 4.06, 0.1], [1.69, 0.74, 0.13], [-0.13, 4.01, 0.1], [-2.02, 7.27, 0.14], [3.58, 4.04, 0.13], [1.71, 7.27, 0.1], [3.73, 4.38, 21.62], [-0.01, 7.63, 21.68], [0.94, 4.9, 21.61], [1.87, 2.2, 21.62], [-2.83, 8.19, 21.63], [-1.88, 5.46, 21.58], [-0.97, 2.74, 21.58], [-4.71, 6.03, 21.6], [5.61, 6.57, 21.57], [6.53, 3.84, 21.6], [1.85, 9.8, 21.67], [2.8, 7.1, 21.67], [5.26, 4.99, 23.02], [1.55, 8.18, 23.33], [2.44, 5.46, 23.11], [3.42, 2.76, 23.17], [-1.25, 8.77, 23.11], [-0.32, 5.97, 23.08], [0.57, 3.22, 23.02], [-3.07, 6.56, 23.03], [-2.21, 3.84, 23.08], [8.09, 4.4, 23.07], [-5.94, 7.06, 23.11], [4.4, 7.66, 23.07], [-0.28, 9.35, 25.7], [5.3, 6.03, 25.63], [-5.94, 5.94, 25.7], [-0.35, 2.76, 25.63], [-2.2, 6.02, 25.65], [3.42, 2.76, 26.13], [1.46, 6.03, 25.7], [-5.84, 4.95, 1.58], [-0.2, 1.69, 1.56], [-2.06, 4.96, 1.57], [3.55, 1.64, 1.78], [1.67, 4.96, 1.58], [-0.19, 8.22, 1.58], [5.44, 4.97, 1.57], [1.64, 9.24, 3.12], [-2.09, 2.75, 3.1], [-3.97, 5.98, 3.13], [1.66, 2.74, 3.12], [-0.19, 5.97, 3.14], [5.44, 2.75, 3.12], [3.55, 6.02, 3.1], [-3.99, 3.62, 4.64], [-5.89, 6.86, 4.66], [-0.23, 3.64, 4.64], [-2.11, 6.86, 4.67], [3.52, 3.61, 4.65], [1.63, 6.87, 4.65], [7.28, 3.62, 4.63], [3.51, 7.92, 6.13], [-0.25, 1.4, 6.16], [-2.13, 4.65, 6.19], [3.52, 1.42, 6.12], [1.62, 4.67, 6.17], [-0.25, 7.92, 6.19], [5.4, 4.68, 6.12], [-2.13, 2.35, 7.65], [-4.0, 5.54, 7.67], [1.6, 2.34, 7.67], [-0.32, 5.6, 7.72], [5.37, 2.35, 7.66], [3.46, 5.59, 7.65], [1.6, 8.83, 7.66], [-4.06, 3.37, 9.25], [-5.88, 6.63, 9.1], [-0.33, 3.32, 9.29], [-2.15, 6.58, 9.27], [3.48, 3.4, 9.05], [1.58, 6.65, 9.17], [7.21, 3.42, 9.12], [-0.12, 0.98, 10.69], [-2.25, 4.23, 10.82], [3.47, 0.98, 10.63], [1.52, 4.22, 10.73], [1.55, 6.64, 12.16], [5.3, 4.38, 10.64], [3.45, 7.52, 10.56], [-2.43, 1.94, 12.14], [-4.29, 5.72, 12.23], [1.7, 2.08, 12.23], [-0.3, 5.07, 12.16], [4.99, 1.99, 12.31], [3.56, 5.04, 12.31], [0.8, 9.25, 12.26], [5.33, 5.07, 14.35], [1.56, 8.32, 14.5], [2.47, 5.62, 14.45], [3.45, 2.91, 14.27], [-1.2, 8.86, 14.4], [-0.31, 6.16, 14.4], [0.62, 3.42, 14.34], [-3.1, 6.7, 14.39], [-2.17, 3.98, 14.17], [8.16, 4.5, 14.35], [-5.91, 7.18, 14.37], [4.42, 7.75, 14.43], [3.76, 4.48, 15.82], [0.0, 7.74, 15.9], [0.92, 5.02, 15.86], [1.88, 2.32, 15.8], [-2.81, 8.3, 15.82], [-1.88, 5.56, 15.81], [-0.94, 2.87, 15.78], [-4.68, 6.1, 15.85], [5.65, 6.64, 15.82], [6.59, 3.95, 15.84], [1.89, 9.9, 15.87], [2.83, 7.2, 15.9], [5.33, 5.0, 17.27], [1.57, 8.25, 17.34], [2.5, 5.54, 17.31], [3.44, 2.83, 17.26], [-1.26, 8.8, 17.29], [-0.32, 6.08, 17.29], [0.62, 3.37, 17.26], [-3.13, 6.63, 17.27], [-2.19, 3.91, 17.24], [8.14, 4.46, 17.27], [-5.95, 7.17, 17.28], [4.39, 7.71, 17.3], [3.75, 4.43, 18.73], [-0.01, 7.69, 18.76], [0.93, 4.97, 18.73], [1.88, 2.26, 18.72], [-2.83, 8.24, 18.73], [-1.88, 5.51, 18.72], [-0.95, 2.81, 18.71], [-4.7, 6.07, 18.73], [5.64, 6.61, 18.71], [6.57, 3.89, 18.72], [1.88, 9.86, 18.75], [2.81, 7.15, 18.76], [5.31, 4.95, 20.16], [1.55, 8.21, 20.25], [2.49, 5.49, 20.2], [3.43, 2.78, 20.19], [-1.27, 8.75, 20.2], [-0.32, 6.03, 20.19], [0.62, 3.32, 20.16], [-3.14, 6.58, 20.17], [-2.2, 3.87, 20.15], [8.12, 4.4, 20.18], [-5.96, 7.12, 20.19], [4.37, 7.67, 20.18], [1.67, 7.1, 2.34], [7.31, 3.86, 2.33], [-3.96, 3.85, 2.33], [1.63, 0.57, 2.37], [-0.2, 3.84, 2.33], [-2.04, 7.08, 2.38], [3.56, 3.87, 2.35], [3.51, 5.76, 5.38], [1.62, 9.02, 5.4], [-2.11, 2.52, 5.38], [-3.99, 5.77, 5.41], [1.63, 2.52, 5.4], [-0.25, 5.77, 5.44], [5.41, 2.52, 5.39], [5.36, 4.53, 8.41], [3.49, 7.74, 8.42], [-0.29, 1.2, 8.49], [-2.17, 4.44, 8.54], [3.52, 1.19, 8.41], [1.53, 4.5, 8.51], [-0.3, 7.76, 8.54], [-4.22, 3.36, 11.83], [-0.42, 2.92, 11.79], [-6.42, 5.08, 12.46], [3.44, 3.14, 11.26], [-2.16, 6.29, 11.82], [-0.44, 7.67, 10.86]]}, "notes_on_the_results": {"doubts": ["For Al in place of Co, with one Co vacancy, at the interface: at its highest point in either direction the two sides have sheared by 0.8 Å, which one defect couldn't do to a wide interface, so that barrier may depend on the cell's width.", "For Al in place of Co, with one Co vacancy, at the interface: its route along [-101] passes a form with an atom on another element's site, and such routes weren't sought systematically.", "For Al in place of Co, with one Co vacancy, at the interface: its route along [1-21] passes a form with an atom on another element's site, and such routes weren't sought systematically.", "For Al in place of Co, with one Co vacancy, in the perfect crystal: its lowest form has an atom on another element's site, and might come apart. Such forms weren't sought systematically, so other cells may have one that was missed. In r²SCAN, at the relaxations' settings, it lies 0.58 eV under the lowest relaxed form with none, from which its barriers would be that much lower.", "For Al in place of Co, with one Co vacancy, in the perfect crystal: its route in any direction passes a form with an atom on another element's site, and such routes weren't sought systematically.", "For Al in place of Co, with one Co vacancy, in the perfect crystal: its highest hop in any direction moves 4 atoms at once, by 8.3 Å in all, in a cell only 10.6 Å wide, so its barrier may depend on that width.", "At the interface a lone Co vacancy's lowest route passes through antisites in r²SCAN. Those weren't sought systematically beside the guest, so the guest's barrier may be too high, and its values don't compare with that vacancy's."]}, "run_times": ["search for forms and paths on the learned potential PET-MAD (188 atoms): 22,143 s on 16 vCPUs (AMD EPYC 9755).", "r²SCAN relaxations of forms, paths and saddles in the DFT code, 16 runs (188 atoms): 13 to 368 s each on one H100.", "force constants on the learned potential PET-MAD, from which DFT's optimiser starts, 11 runs (188 atoms): 90 to 715 s each on 8 vCPUs (AMD EPYC 9755).", "search for forms and paths on the learned potential PET-MAD, 15 runs (95 to 188 atoms): 2 to 3,739 s each on 8 vCPUs (AMD EPYC, AMD EPYC 9755, Intel Xeon).", "r²SCAN single point, with a search for lower electronic states, in the DFT code, 10 runs (95 to 188 atoms): 40 to 97 s each on one H100.", "PBEsol stresses of the perfect crystal, for its lattice, in the DFT code (3 atoms): 6 s on 16 vCPUs (AMD EPYC).", "PBEsol single point, with a search for lower electronic states, in the DFT code, 3 runs (188 atoms): 33 to 54 s each on one H100.", "RPBE stresses of the perfect crystal, for its lattice, in the DFT code (3 atoms): 6 s on 16 vCPUs (AMD EPYC).", "RPBE single point, with a search for lower electronic states, in the DFT code, 3 runs (188 atoms): 32 to 39 s each on one H100.", "r²SCAN single point, with a search for lower electronic states, in the DFT code (189 atoms): 73 s on one H200.", "PBEsol single point, with a search for lower electronic states, in the DFT code (189 atoms): 31 s on one H200.", "RPBE single point, with a search for lower electronic states, in the DFT code (189 atoms): 32 s on one H200.", "r²SCAN relaxations of forms, paths and saddles in the DFT code, 5 runs (95 atoms): 149 to 954 s each on 8 vCPUs (AMD EPYC, AMD EPYC 9755, Intel Xeon).", "r²SCAN single point, with a search for lower electronic states, in the DFT code, 4 runs (95 to 96 atoms): 340 to 562 s each on 8 vCPUs (AMD EPYC, AMD EPYC 9755).", "r²SCAN single point, with a search for lower electronic states, in the DFT code, in which at least one calculation stopped for want of memory (95 atoms): 430 s on 8 vCPUs (AMD EPYC).", "PBEsol single point, with a search for lower electronic states, in the DFT code, 3 runs (95 to 96 atoms): 219 to 466 s each on 8 vCPUs (AMD EPYC, AMD EPYC 9755).", "RPBE single point, with a search for lower electronic states, in the DFT code, 3 runs (95 to 96 atoms): 174 to 566 s each on 8 vCPUs (AMD EPYC, AMD EPYC 9755)."]}